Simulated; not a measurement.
{"material": "amorphous SiO₂/largely crystalline HfO₂ with an oxide layer of Th", "family": "dipole layers between amorphous silica and largely crystalline hafnia", "design": {"dopant": "Th", "codopant": null, "share": 50}, "added_cations_1e14_per_cm2": {"Th": 7.26}, "method": "Learned potentials made this structure. NEP89 quenched the two films, and PET-MAD relaxed them, and then, with every mass set to 25 u, melted the middle of the stack at 5000 K, held it at 3200 K for 4.5 ps, cooled it to 1400 K in 9 ps and then to 100 K, and relaxed it. r²SCAN at 500 eV (PAW, Γ point, dipole correction) then relaxed it for up to 12 steps, towards 0.12 eV/Å. Atoms tagged 0 stayed where the potentials put them, and those tagged 2 moved as one body. The undoped stacks' and crystalline oxides' values were calculated beforehand in the DFT code, with the same PAW files. A threshold shift is the vacuum step of a blank, which is the same stack with a layer of HfO₂, less this stack's.", "check_against_measurements": "This method missed its check: for six elements, differences between mean shifts were 0.32 V off, where 0.25 was allowed and predicting no change gives 0.44. That supports a large change's direction, and not its size. The other quantities are unchecked. No measured shift was compared for Th.", "limits": "There is no silicon channel, gate metal or fixed charge, and the layer was put at the interface by hand. The potentials have no explicit long-range electrostatics. PET-MAD's energies favour large dipoles more than r²SCAN's do, so it probably exaggerates differences between layers. The slab's free faces can set its gap. The melt's height is fixed by an assumed volume for each oxide, which the added thickness mostly repeats.", "note": "This is one small glass. Its step scatters from glass to glass by 0.6 to 1.2 V, depending on the layer, so only the mean of many is a prediction. A state's shares are as the DFT code divides it among the atoms, and another division would give other shares.", "zero_of_the_shifts": "The blank only adds HfO₂ to HfO₂, which should shift nothing, yet its vacuum step lies 0.26 ± 0.05 V from that of the stack with no layer, for an unknown cause. So the zero of these shifts is unsure by about that much, and those from the blank were mostly more negative than the measured ones.", "threshold_shift_of_all_cells_V": {"mean": -0.469, "standard_error": 0.066, "cells": 127, "mean_from_the_stack_with_no_layer": -0.197}, "r2SCAN": {"vacuum_step_hafnia_less_silica_eV": -0.247, "slab_gap_eV": 3.932, "highest_filled_state_shares": {"Si": 0.0, "O": 0.95, "Hf": 0.04, "Th": 0.0}, "lowest_empty_state_shares": {"Si": 0.06, "O": 0.43, "Hf": 0.01, "Th": 0.51}, "threshold_shift_V": -1.38, "largest_force_left_eV_per_angstrom": 0.11, "dopants": {"Th": {"effective_coordination_number": 5.65, "oxygen_bond_angstrom": 2.341, "share_of_its_oxygens_on_Si": 0.37, "share_of_its_oxygens_on_Hf": 0.57}}, "Si_O_Si_bridges": 42, "oxygens_on_one_Si": 12, "O_O_bonds": 0}, "structure_from_the_learned_potentials": {"cell_angstrom": [10.5, 10.5, 30.0], "elements": "Si Si O O Si O O Si O Si Si Si O O O O Si Si O O O O Si O O O O O Si O Si O O O O O Si O Si O Si O O O O O O O O O Si O Si Si Si Si O Si O O O O O Si Si O O O O O O Si O O O O O O Hf O O O O O Hf O O Hf O Hf O O Hf O O O Hf Hf O Hf Hf O O Hf O O O O Hf Hf O Hf Hf Hf O O O O Hf O O O O O O O Hf O Hf Hf O O Hf O O O O Hf Hf Hf O Hf O O Th Th Th O Th O O O O O O O O Th O Th Th O O O O Th O O", "tags": "100111101110010111010010101001011010100111000111111010001110000100111010112212212112222221111121121222211212222121211112221111112122212121211122111111111111111111111111", "positions_angstrom": [[8.945, 7.213, 13.29], [10.06, 7.42, 6.412], [2.42, 7.739, 7.551], [1.988, 7.801, 11.722], [1.902, 2.654, 16.576], [1.895, 0.911, 10.617], [6.29, 1.508, 13.57], [6.4, 3.985, 6.959], [6.256, 9.422, 13.409], [2.918, 0.953, 11.884], [6.982, 0.242, 12.788], [7.18, 6.887, 6.106], [9.618, 8.591, 7.464], [7.332, 7.136, 12.952], [2.889, 2.609, 8.475], [0.685, 9.191, 9.928], [0.115, 4.579, 13.173], [7.751, 3.59, 9.665], [6.654, 5.325, 6.016], [0.723, 4.831, 11.717], [2.307, 5.9, 5.755], [6.117, 7.909, 5.375], [4.898, 3.493, 11.341], [0.992, 3.598, 6.949], [4.16, 4.279, 10.124], [8.722, 7.001, 5.546], [0.257, 6.509, 9.962], [6.251, 1.048, 8.523], [8.091, 9.01, 7.829], [4.079, 2.088, 11.577], [3.432, 8.661, 8.401], [3.608, 9.961, 11.901], [1.993, 1.17, 13.185], [0.709, 1.144, 8.396], [0.58, 3.669, 9.412], [4.889, 4.062, 7.528], [10.49, 4.904, 10.272], [2.571, 5.163, 8.229], [4.986, 8.916, 6.0], [6.811, 8.043, 17.235], [1.481, 0.03, 9.332], [9.87, 7.83, 12.058], [0.806, 8.001, 5.508], [0.138, 6.085, 7.173], [6.625, 2.439, 6.378], [5.355, 2.283, 18.241], [8.274, 2.025, 9.647], [9.288, 5.574, 13.459], [6.505, 3.471, 10.789], [8.873, 4.574, 10.342], [3.5, 8.4, 11.468], [2.778, 10.134, 8.394], [0.557, 7.836, 10.9], [1.266, 2.675, 8.284], [3.678, 4.028, 8.595], [6.469, 0.862, 6.898], [5.072, 4.225, 12.781], [5.877, 7.839, 13.347], [6.723, 0.429, 11.175], [7.447, 4.266, 8.158], [7.717, 10.283, 6.842], [4.834, 8.659, 7.607], [3.55, 8.438, 5.314], [7.331, 0.662, 9.698], [1.484, 5.181, 7.003], [7.299, 7.582, 7.592], [9.26, 7.83, 14.749], [8.001, 9.713, 9.301], [1.209, 4.904, 14.3], [5.354, 0.035, 5.973], [3.736, 8.166, 9.888], [2.321, 7.546, 5.936], [0.103, 5.88, 18.829], [5.989, 3.608, 15.35], [3.725, 4.378, 24.635], [6.17, 7.872, 24.683], [7.318, 0.825, 17.108], [6.49, 6.12, 22.871], [7.607, 0.872, 23.151], [2.593, 6.127, 19.09], [3.769, 6.117, 22.674], [4.589, 9.934, 16.044], [2.604, 7.885, 21.004], [9.024, 9.62, 22.674], [7.608, 4.371, 23.157], [8.978, 7.872, 24.631], [3.724, 0.873, 24.626], [2.358, 7.869, 23.152], [6.165, 0.868, 24.676], [1.465, 4.401, 19.424], [7.84, 0.908, 20.926], [2.584, 2.681, 19.374], [9.424, 9.642, 20.619], [7.848, 6.227, 19.04], [8.972, 0.874, 24.627], [2.582, 0.614, 20.887], [1.258, 7.795, 19.135], [10.272, 6.12, 24.26], [5.233, 7.162, 14.665], [2.359, 4.371, 23.157], [5.023, 9.618, 24.254], [6.489, 2.622, 22.868], [1.244, 9.621, 22.873], [9.059, 2.328, 17.017], [0.365, 9.707, 19.069], [6.169, 4.367, 24.686], [10.389, 7.775, 20.633], [9.017, 2.625, 22.674], [5.021, 6.118, 24.262], [2.355, 0.872, 23.155], [3.768, 2.628, 22.676], [9.198, 5.999, 20.537], [7.61, 7.87, 23.156], [4.107, 2.688, 20.59], [1.24, 6.119, 22.865], [10.38, 0.976, 20.804], [10.459, 2.481, 18.728], [7.942, 7.884, 21.059], [9.158, 2.657, 20.539], [8.976, 4.378, 24.632], [3.772, 9.618, 22.67], [1.238, 2.62, 22.865], [0.165, 7.82, 17.253], [5.198, 7.941, 20.937], [2.716, 4.489, 21.083], [2.583, 6.581, 15.988], [1.338, 0.973, 19.265], [8.58, 0.242, 13.064], [10.271, 9.619, 24.261], [4.003, 6.233, 20.558], [0.92, 7.868, 24.682], [0.914, 0.872, 24.684], [5.02, 2.62, 24.261], [5.122, 4.368, 20.179], [0.919, 4.368, 24.682], [7.932, 4.351, 21.024], [3.728, 7.871, 24.625], [3.987, 9.553, 20.476], [10.27, 2.621, 24.259], [6.694, 7.957, 19.451], [2.062, 1.245, 17.339], [6.656, 0.858, 19.165], [6.494, 9.619, 22.863], [9.018, 6.122, 22.674], [7.347, 3.556, 13.7], [4.434, 7.902, 16.946], [10.367, 1.147, 14.084], [5.134, 0.971, 20.601], [5.241, 1.431, 16.006], [8.416, 2.286, 15.071], [9.835, 3.159, 13.109], [8.873, 4.347, 16.816], [5.498, 9.614, 18.965], [3.249, 2.866, 15.653], [8.127, 9.588, 19.052], [0.461, 2.638, 15.789], [4.927, 5.427, 16.745], [0.278, 5.761, 16.372], [9.826, 0.371, 16.193], [3.852, 5.046, 14.91], [6.408, 4.595, 18.241], [2.974, 8.94, 18.719], [10.447, 4.276, 20.763], [4.706, 7.614, 12.211], [7.915, 2.627, 18.852], [8.745, 9.067, 16.757], [1.717, 4.134, 17.326], [5.233, 6.618, 18.888]]}, "structure_after_r2SCAN": {"cell_angstrom": [10.5, 10.5, 30.0], "elements": "Si Si O O Si O O Si O Si Si Si O O O O Si Si O O O O Si O O O O O Si O Si O O O O O Si O Si O Si O O O O O O O O O Si O Si Si Si Si O Si O O O O O Si Si O O O O O O Si O O O O O O Hf O O O O O Hf O O Hf O Hf O O Hf O O O Hf Hf O Hf Hf O O Hf O O O O Hf Hf O Hf Hf Hf O O O O Hf O O O O O O O Hf O Hf Hf O O Hf O O O O Hf Hf Hf O Hf O O Th Th Th O Th O O O O O O O O Th O Th Th O O O O Th O O", "tags": "100111101110010111010010101001011010100111000111111010001110000100111010112212212112222221111121121222211212222121211112221111112122212121211122111111111111111111111111", "positions_angstrom": [[9.0, 7.164, 13.109], [10.06, 7.42, 6.412], [2.42, 7.739, 7.551], [2.009, 7.83, 11.682], [2.148, 2.814, 16.202], [1.964, 0.939, 10.605], [6.416, 1.514, 13.573], [6.4, 3.985, 6.959], [6.324, 9.404, 13.219], [3.085, 0.942, 11.801], [7.091, 0.262, 12.764], [7.18, 6.887, 6.106], [9.618, 8.591, 7.464], [7.398, 7.103, 12.759], [2.889, 2.609, 8.475], [0.705, 9.233, 9.899], [0.249, 4.602, 12.983], [7.817, 3.607, 9.635], [6.654, 5.325, 6.016], [0.862, 4.974, 11.555], [2.307, 5.9, 5.755], [6.117, 7.909, 5.375], [4.998, 3.499, 11.291], [0.992, 3.598, 6.949], [4.2, 4.284, 10.105], [8.722, 7.001, 5.546], [0.291, 6.571, 9.811], [6.251, 1.048, 8.523], [8.091, 9.01, 7.829], [4.243, 2.058, 11.47], [3.432, 8.661, 8.401], [3.732, 9.936, 11.743], [2.262, 1.154, 13.151], [0.709, 1.144, 8.396], [0.579, 3.671, 9.384], [4.889, 4.062, 7.528], [10.534, 4.974, 10.167], [2.571, 5.163, 8.229], [4.986, 8.916, 6.0], [7.028, 8.116, 16.908], [1.504, 0.062, 9.332], [9.889, 7.833, 11.908], [0.806, 8.001, 5.508], [0.138, 6.085, 7.173], [6.625, 2.439, 6.378], [5.559, 2.416, 18.141], [8.346, 2.046, 9.555], [9.366, 5.533, 13.242], [6.584, 3.479, 10.732], [8.924, 4.632, 10.27], [3.54, 8.369, 11.404], [2.778, 10.134, 8.394], [0.605, 7.85, 10.806], [1.266, 2.675, 8.284], [3.678, 4.028, 8.595], [6.469, 0.862, 6.898], [5.17, 4.237, 12.722], [5.968, 7.834, 13.176], [6.836, 0.537, 11.162], [7.447, 4.266, 8.158], [7.717, 10.283, 6.842], [4.834, 8.659, 7.607], [3.55, 8.438, 5.314], [7.383, 0.699, 9.666], [1.484, 5.181, 7.003], [7.299, 7.582, 7.592], [9.367, 7.726, 14.568], [8.014, 9.726, 9.289], [1.33, 5.013, 14.091], [5.354, 0.035, 5.973], [3.74, 8.072, 9.836], [2.321, 7.546, 5.936], [0.444, 6.047, 18.453], [6.334, 3.609, 15.461], [4.143, 4.535, 24.268], [6.589, 8.029, 24.316], [7.486, 0.935, 16.798], [6.908, 6.277, 22.504], [8.025, 1.029, 22.784], [2.944, 6.34, 18.714], [4.188, 6.274, 22.308], [4.814, 9.965, 15.708], [2.985, 8.05, 20.645], [9.442, 9.777, 22.307], [8.026, 4.528, 22.79], [9.396, 8.029, 24.265], [4.142, 1.03, 24.259], [2.777, 8.026, 22.786], [6.584, 1.024, 24.309], [1.868, 4.604, 19.03], [8.262, 1.024, 20.579], [2.894, 2.858, 19.017], [9.789, 9.816, 20.259], [8.179, 6.355, 18.69], [9.39, 1.031, 24.26], [2.993, 0.804, 20.504], [1.55, 7.984, 18.773], [10.69, 6.277, 23.893], [5.396, 7.176, 14.518], [2.777, 4.528, 22.79], [5.442, 9.775, 23.888], [6.907, 2.779, 22.502], [1.662, 9.778, 22.506], [9.312, 2.444, 16.734], [0.734, 9.879, 18.773], [6.587, 4.524, 24.32], [10.754, 7.921, 20.284], [9.436, 2.782, 22.308], [5.439, 6.276, 23.896], [2.774, 1.029, 22.788], [4.187, 2.785, 22.309], [9.548, 6.146, 20.166], [8.028, 8.027, 22.79], [4.493, 2.808, 20.165], [1.658, 6.276, 22.499], [10.787, 1.162, 20.457], [10.765, 2.564, 18.313], [8.329, 8.04, 20.693], [9.545, 2.816, 20.174], [9.394, 4.535, 24.266], [4.19, 9.775, 22.303], [1.657, 2.778, 22.498], [0.223, 8.059, 16.992], [5.58, 8.081, 20.602], [3.098, 4.664, 20.699], [2.638, 6.851, 15.712], [1.709, 1.125, 18.913], [8.673, 0.125, 13.064], [10.689, 9.776, 23.895], [4.363, 6.374, 20.212], [1.339, 8.025, 24.316], [1.333, 1.029, 24.317], [5.439, 2.777, 23.895], [5.491, 4.531, 19.832], [1.337, 4.525, 24.316], [8.336, 4.5, 20.671], [4.146, 8.028, 24.258], [4.35, 9.701, 20.153], [10.688, 2.778, 23.893], [7.037, 8.079, 19.121], [2.512, 1.436, 16.966], [6.992, 0.978, 18.913], [6.913, 9.776, 22.496], [9.436, 6.279, 22.307], [7.486, 3.615, 13.681], [4.621, 8.018, 16.718], [10.57, 1.177, 13.859], [5.547, 1.085, 20.376], [5.249, 1.508, 15.936], [8.712, 2.316, 14.779], [10.075, 3.152, 12.82], [9.044, 4.459, 16.447], [5.817, 9.764, 18.637], [3.448, 3.02, 15.211], [8.451, 9.726, 18.696], [0.7, 2.714, 15.472], [4.943, 5.505, 16.508], [0.368, 6.036, 16.098], [10.106, 0.499, 15.985], [3.832, 5.243, 14.702], [6.662, 4.744, 17.827], [3.269, 9.164, 18.38], [10.837, 4.422, 20.338], [4.734, 7.552, 12.124], [8.208, 2.743, 18.532], [8.804, 9.285, 16.379], [2.004, 4.308, 16.911], [5.568, 6.757, 18.556]]}, "run_times": ["melt and quench of 2 cells with the learned potential PET-MAD, 64 runs (168 atoms): 2,776 to 5,001 s each on 4 vCPUs (AMD EPYC, Intel Xeon).", "r²SCAN relaxation, 127 runs (168 atoms): 162 to 802 s each on 16 vCPUs (AMD EPYC, Intel Xeon).", "HSE06 single point, 4 runs (168 atoms): 509 to 933 s each on 16 vCPUs (AMD EPYC, Intel Xeon)."]}